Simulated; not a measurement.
{"formula": "Eu2Pt3Sn5", "space_group": "Cmc2_1", "property": "Mössbauer parameters", "of": {"nucleus": "119Sn"}, "method": {"name": "r²SCAN", "program": "dft", "known_error": "In our tests its isomer shifts missed 27 measured ones by 0.12 mm/s on average, and its splittings were typically a quarter off, and too large for tin(II)."}, "notes": ["The parameters are for atoms at rest. Velocities are for the γ ray of 23.87 keV. The splitting has the sign of eQVzz, for the excited level's tabulated quadrupole moment Q of −132 mb (Stone, IAEA, INDC(NDS)-0833, 2021). A site's number counts its element's sites in the structure's order.", "The hyperfine field rests on the calculated magnetic order, leaves out its orbital and dipolar parts, and isn't given as a value. At Sb in Pd₂MnSb it was 15% too large (Phys. Rev. C 13, OSTI 7362589).", "The isomer shift is against CaSnO₃ or SnO₂, from the density at the nucleus by a straight line that is fitted to the measured shifts of 27 sites. How well it ranks similar crystals hasn't been tested.", "Spin–orbit coupling is left out, which can move the gradients at and beside Eu, Pt and Sn. In our tests it moved some heavy elements' by next to nothing, and Bi's in Bi₂Se₃ by over half.", "The gradients are those of the magnetic state, whose order, uneven filling of the orbitals or slight distortion can give a site a gradient or an asymmetry that the structure's symmetry forbids.", "Where the asymmetry is near 1, the signs and Vzz's axis say little.", "The remaining notes are on the crystal's structure and ground state.", "r²SCAN puts Eu's filled 4f levels too high, which narrows the gap of a compound of divalent Eu or closes it, and its volume can be 5% too small.", "r²SCAN can choose the wrong magnetic order in a metal."], "caution": "The crystal's structure or ground state is in some doubt; see the notes after the results.", "structure": {"cell": {"a": 4.54, "b": 26.808, "c": 7.414}, "sites": [["Eu", "4a", 0, 0.0226, 0], ["Eu", "4a", 0, 0.3264, 0.019], ["Pt", "4a", 0, 0.1067, 0.7415], ["Pt", "4a", 0, 0.2786, 0.527], ["Pt", "4a", 0, 0.4484, 0.7848], ["Sn", "4a", 0, 0.0972, 0.3736], ["Sn", "4a", 0, 0.2051, 0.8146], ["Sn", "4a", 0, 0.2095, 0.2374], ["Sn", "4a", 0, 0.381, 0.4914], ["Sn", "4a", 0, 0.4516, 0.1637]], "relaxed_in": "r²SCAN", "starting_structure": "a calculated one from the Open Quantum Materials Database"}, "values": {"sites": {"Sn1": {"isomer_shift_mm_per_s": 1.97, "quadrupole_splitting_mm_per_s": -1.66, "Vzz_1e21_V_per_m2": 19.8, "asymmetry": 0.24, "Vzz_axis": "at 85° to its shortest bond (to Pt)", "contact_hyperfine_field_T": null}, "Sn2": {"isomer_shift_mm_per_s": 1.94, "quadrupole_splitting_mm_per_s": -0.7, "Vzz_1e21_V_per_m2": 7.68, "asymmetry": 0.8, "Vzz_axis": "towards a neighbouring Pt", "contact_hyperfine_field_T": null}, "Sn3": {"isomer_shift_mm_per_s": 2.07, "quadrupole_splitting_mm_per_s": -0.93, "Vzz_1e21_V_per_m2": 11.2, "asymmetry": 0.11, "Vzz_axis": "at 85° to its shortest bond (to Pt)", "contact_hyperfine_field_T": null}, "Sn4": {"isomer_shift_mm_per_s": 2.04, "quadrupole_splitting_mm_per_s": 0.78, "Vzz_1e21_V_per_m2": -8.79, "asymmetry": 0.68, "Vzz_axis": "at 19° to its shortest bond (to Pt)", "contact_hyperfine_field_T": null}, "Sn5": {"isomer_shift_mm_per_s": 1.78, "quadrupole_splitting_mm_per_s": 0.38, "Vzz_1e21_V_per_m2": -4.03, "asymmetry": 0.93, "Vzz_axis": "along a", "contact_hyperfine_field_T": null}}, "mean_isomer_shift_mm_per_s": 1.96}, "ground_state": {"method": "r²SCAN", "program": "dft", "energy_above_hull_meV_per_atom": 0, "magnetic_order": "antiferromagnetic", "kind_of_order_is_decided_in_this_method": false}, "notes_on_the_results": {"notes": ["At Sn1 the calculation gives a contact hyperfine field of size 1.6 to 1.9 T.", "At Sn2 the calculation gives a contact hyperfine field of size 4.7 to 6.2 T.", "At Sn3 the calculation gives a contact hyperfine field of size 2.1 to 2.5 T.", "At Sn4 the calculation gives a contact hyperfine field of size 0.8 to 1.5 T.", "At Sn5 the calculation gives a contact hyperfine field of size 0.5 to 1.5 T.", "By Löwdin's projections, Sn1's valence shell holds 1.38 s and 2.65 p electrons, of which the p orbital along the axis of Vzz holds 0.74 electrons, and the two across it 0.96 each on average; Sn3's valence shell holds 1.41 s and 2.60 p electrons, of which the p orbital along the axis of Vzz holds 0.79 electrons, and the two across it 0.91 each on average; Sn4's valence shell holds 1.46 s and 2.56 p electrons, of which the p orbital along the axis of Vzz holds 0.91 electrons, and the two across it 0.83 each on average. These counts move charge from anions to cations, so they compare only between sites with like neighbours, and to about 0.03 electron. In our tests such counts followed large changes of a gradient, but not always those of about 10%. In a few test crystals an s electron was worth about +3.6 mm/s of shift, and a p electron −0.4.", "The remaining notes are on the crystal's structure and ground state.", "The magnetic order is undecided, since the lowest states are too close to rank with confidence.", "Spin–orbit coupling takes the ground state's density of states at the Fermi level from 0.48 to 0.70 per eV per atom. So large a change may come from a sharp peak, and is then unreliable."]}, "run_times": {"this_property": ["r²SCAN single point with electric field gradients (40 atoms, 135 k-points, spin-polarised): 12 min on 32 vCPUs (AMD EPYC).", "r²SCAN single point with electric field gradients (40 atoms, 63 k-points, spin-polarised): 14 min on 16 vCPUs (AMD EPYC).", "r²SCAN single point (40 atoms, 144 k-points, spin-polarised): 20 min on 32 vCPUs (AMD EPYC).", "Together these used 21 vCPU-hours."]}}